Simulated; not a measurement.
{"formula": "C14H19N2O2", "space_group": "Cc", "property": "orbital make-up of the electronic states", "method": {"name": "r²SCAN+rVV10, with Löwdin's projections of the states", "program": "our DFT code", "known_error": "In our tests on 61 crystals, our DFT code and VASP agreed within 0.05 eV on a centre and 1 point on a share nine times in ten, but another choice of orbitals often changes a share by 10 to 60% of itself, and typically moves a centre by 0.1 eV, or by 0.3 for an early metal's d and 0.7 for a metal's p."}, "notes": ["Our DFT code projects the states on free atoms' orbitals, made orthogonal by Löwdin's method, and our own script averages over energy, so counts and shares are approximate.", "A shell's centre is the mean energy of the middle 80% of its filled states, over all its element's atoms, and its marks are the means around their 10% and 90% points. Its count includes its share of the bonds, so a formally empty shell has one too.", "Energies are from the valence-band top, and states are counted down to −12 eV. A shell may have gaps between its marks, so its centre is a mean and needn't be a level. Weight in a distant band can pull a mark far out, and the centre too.", "The shares of the highest filled and the lowest empty state are means over any states that are degenerate with them. Those within 0.3 eV can differ, since a flatter band nearby can outweigh that state.", "The rest of the states lies in shells that aren't named, such as most elements' outer s, or in no orbital, as between the atoms.", "The remaining notes are on the crystal's structure and ground state.", "r²SCAN+rVV10 can choose the wrong magnetic order, or give one to a crystal that really has none."], "caution": "Some of these results are doubtful; see the notes after them.", "values": {"filled_shells": {"C 2p": {"electrons_per_atom": 2.8, "centre_eV": -5.64, "lower_mark_eV": -9.3, "upper_mark_eV": -2.5}, "H 1s": {"electrons_per_atom": 0.6, "centre_eV": -5.86, "lower_mark_eV": -9.5, "upper_mark_eV": -3.9}, "O 2p": {"electrons_per_atom": 4.6, "centre_eV": -4.04, "lower_mark_eV": -8.1, "upper_mark_eV": -1.3}, "N 2p": {"electrons_per_atom": 3.2, "centre_eV": -6.54, "lower_mark_eV": -11.0, "upper_mark_eV": -1.1}}, "shares_within_0.3_eV_of_the_valence_band_top_percent": {"N 2p": 44, "O 2p": 40, "C 2p": 11, "H 1s": 1, "the rest": 3}, "shares_within_0.3_eV_of_the_conduction_band_bottom_percent": {"N 2p": 43, "O 2p": 38, "C 2p": 12, "H 1s": 2, "the rest": 6}, "shares_of_the_highest_filled_state_percent": {"N 2p": 44, "O 2p": 41, "C 2p": 11, "H 1s": 1, "the rest": 3}, "shares_of_the_lowest_empty_state_percent": {"N 2p": 42, "O 2p": 37, "C 2p": 12, "H 1s": 2, "the rest": 7}, "other_spins_edge_below_the_valence_band_top_eV": 0.87, "other_spins_edge_above_the_conduction_band_bottom_eV": 1.14, "top_and_bottom_have_opposite_spins": true}, "structure": {"cell": {"a": 13.946, "b": 8.459, "c": 10.971, "beta": 89.45}, "sites": [["C", "4a", 0, 0.0439, 0], ["C", "4a", 0.0069, 0.3261, 0.3606], ["C", "4a", 0.0486, 0.0552, 0.4008], ["C", "4a", 0.0799, 0.4205, 0.5583], ["C", "4a", 0.0962, 0.3391, 0.4357], ["C", "4a", 0.1019, 0.0501, 0.8095], ["C", "4a", 0.1801, 0.4145, 0.3663], ["C", "4a", 0.2791, 0.2653, 0.068], ["C", "4a", 0.339, 0.1852, 0.1637], ["C", "4a", 0.35, 0.2442, 0.7197], ["C", "4a", 0.3778, 0.0861, 0.7356], ["C", "4a", 0.4007, 0.3664, 0.7729], ["C", "4a", 0.4557, 0.0497, 0.8103], ["C", "4a", 0.4809, 0.3306, 0.8416], ["H", "4a", 0.0232, 0.3619, 0.6101], ["H", "4a", 0.0526, 0.1169, 0.0471], ["H", "4a", 0.0517, 0.1338, 0.7694], ["H", "4a", 0.0597, 0.4561, 0.0443], ["H", "4a", 0.1341, 0.0201, 0.2365], ["H", "4a", 0.1456, 0.417, 0.6116], ["H", "4a", 0.1588, 0.1149, 0.8556], ["H", "4a", 0.1674, 0.4589, 0.855], ["H", "4a", 0.1886, 0.3611, 0.2764], ["H", "4a", 0.2464, 0.3977, 0.4167], ["H", "4a", 0.2784, 0.3921, 0.0844], ["H", "4a", 0.2059, 0.2194, 0.0666], ["H", "4a", 0.2764, 0.0192, 0.6123], ["H", "4a", 0.289, 0.2686, 0.6618], ["H", "4a", 0.311, 0.2435, -0.0219], ["H", "4a", 0.3799, 0.4885, 0.7584], ["H", "4a", 0.4471, 0.3781, 0.4584], ["H", "4a", 0.4643, 0.4685, 0.0671], ["H", "4a", 0.4761, 0.0721, 0.3244], ["O", "4a", 0.1911, 0.1244, 0.513], ["O", "4a", 0.3958, 0.2584, 0.2275], ["N", "4a", 0.117, 0.1686, 0.4564], ["N", "4a", 0.3264, 0.0263, 0.1693]], "relaxed_in": "r²SCAN+rVV10", "starting_structure": "a measured one from the Crystallography Open Database"}, "ground_state": {"method": "r²SCAN+rVV10", "program": "our DFT code", "energy_above_hull_meV_per_atom": 173, "magnetic_order": "ferromagnetic", "kind_of_order_is_decided_in_this_method": false}, "notes_on_the_results": {"notes": ["What a shell has below the lowest energy that is counted, as in the 2s bands of N, O and F, is left out, so its count can be short. That limit may run through a band here, so the marks and centres of N 2p may depend on it.", "The remaining notes are on the crystal's structure and ground state.", "Its volume ends 8% smaller than in the measured structure from which it began. The calculation leaves out thermal and zero-point expansion.", "The magnetic order is undecided, since the lowest states are too close to rank with confidence.", "The gap depends on the order: in r²SCAN+rVV10 and on the same k-points, another state, with opposed spins and no net moment, has a gap that is 0.06 eV wider.", "Where a spin is spread over several atoms, as here, the gap in r²SCAN+rVV10 was typically about half of HSE06's in our tests."]}, "run_times": {"this_property": ["Our DFT code, r²SCAN+rVV10 single point with density of states (74 atoms, 48 k-points, 320-point k-mesh for the density of states, spin-polarised): 7.3 min on 16 vCPUs (AMD EPYC)."]}}